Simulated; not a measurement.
{"step": "Si3H8* → SiH3SiH2* + SiH3*", "covered_by": "F*, 24 in the cell, or 15.7 a nm²", "face": "TaSi₂(10-12)", "about": "Part of a network of reactions for the thermal atomic layer deposition of TaSi2 on itself. The slab was cut from the crystal at rev-vdW-DF2's lattice (a = 4.800, c = 6.586 Å), and is 7.6 Å thick, with its lowest 52% of atoms held and Si outermost. In rev-vdW-DF2 it had the lowest surface energy of 24 endings of 6 low-index faces that aren't polar, each in its smallest cell, at chemical potentials midway between those of the film's equilibria with its two neighbouring solids. In rev-vdW-DF2's tests of this slab with Cl, CO and an adatom, a finer k-mesh than the energies' moved an energy of adsorption by up to 0.009 eV (0.6%), a wider cell (where the site was the same) by 0.01 eV (0.7%), and more held layers by 0.06 eV (3.8%), where the percentages are of those energies' mean size.", "method": "Plane-wave PAW DFT in our DFT code. rev-vdW-DF2 made the structures and vibrations, from starts that learned potentials proposed, and r²SCAN+rVV10, optB88-vdW and RPBE are single points on those structures. optB88-vdW is close kin to rev-vdW-DF2, so their agreement shows little. RPBE has no dispersion, so it binds large fragments too weakly, to the slab and to each other. A star marks what is adsorbed. Energies are electronic, with no zero-point energy unless they say so. PET-MAD ran with D3 dispersion. The slab is Ta27Si60, with its lowest 45 atoms held, in a cell of 1.53 nm² by 27.5 Å, with a dipole correction. Its k-mesh is 2×2 shifted for structures and 3×3 shifted for energies, which are extrapolated from a Gaussian smearing of 0.2 eV. Each energy had a search for lower electronic states. rev-vdW-DF2's also tested for a magnet, and the other methods have spin only where it found one. In a bond or a structure the slab's atoms are marked (s) and the layer's (l), and z is from the slab's highest atom under the layer alone. Atoms count as bonded within 1.22 times the sum of their covalent radii plus 0.1 Å, and hollows of different stacking aren't told apart. Wavenumbers are with the slab held still, so by the reduced mass the stretch of a bond to one of its atoms is too low, by up to about half where that atom is much the lighter. The layer is held still too, so the stretch of a heavy atom's bond to one of its light atoms can be several times too low. The layer's copies are spectators, and whatever the equation names is added to them. Every structure has that same count, which stay whole on the slab but are arranged anew, and its energy is taken against the layer alone, as its own search arranged it, which needn't be the lowest way. What is added can squeeze the spectators into the rest of a small cell, which can cost more than on a wide face at this coverage. Only a metal atom that is added, bare or in a complex, may bond to spectators, and not if one of its ligands is their like. Any other bond to one counts as another species, and so as another step. Whether such a layer would form, or last at a process's temperature, isn't tested here. Each reactant and product is at its lowest found, in a cell of its own with the whole layer. But Si3H8* was sought by landing the free molecule, so a lower form may lie behind a barrier. A path may pass through such a form, and the values still count from the given one.", "the_layer_alone_in_rev-vdW-DF2": {"copies_by_their_bonds": {"F to 1 Si": 12, "F to 1 Si and 1 Ta": 11, "F to 2 Si": 1}, "it_rebuilds_the_face": "It moves atoms of the slab by up to about 1.8 Å."}, "search": "The learned potential PET-MAD began 36 scans and 80 guesses with the bonds half made, tried tops in 64 further arrangements of the spectators, and refined the lowest. Another search began from a low pose of Si3H8* that DFT had relaxed. DFT tried only the lowest few paths, and a lower one may exist. Moves between sites, of the spectators too, are taken to be faster than the step.", "known_errors": ["Against 15 barriers of small molecules on Ru, Rh, Ir and NiAl, derived from measurements (three are those of functionals that match molecular beams, one of them RPBE), the mean absolute error was 0.41 eV (46% of the mean size) in rev-vdW-DF2, 0.50 (55%) in r²SCAN+rVV10, 0.35 (39%) in optB88-vdW and 0.16 (18%) in RPBE. On average rev-vdW-DF2 put the 7 from the gas 0.56 eV (77%) too low, the 5 splittings on the surface 0.29 eV (31%) too low and the 3 recombinations 0.28 eV (22%) too high. In rev-vdW-DF2, 29 differences between them of over 0.2 eV (0.87 on average) were 58% off, and 86% had the right sign. So rev-vdW-DF2 missed our pass mark (0.2 eV and 25%, with differences under 50% off and 85% right in sign). RPBE met it. Trends between faces are barely tested. No measured case had a halogen, a precursor or a large ligand, or was on Mo or a silicide.", "That check is of clean faces. Among spectators only two values were checked, water's binding among O on Ru and CO's barrier to burning among O on Rh (with 0.44 of a layer, against the measured 0.5), and the mean absolute error was 0.18 eV (20% of the mean size) in rev-vdW-DF2, 0.33 (37%) in r²SCAN+rVV10, 0.18 (21%) in optB88-vdW and 0.27 (30%) in RPBE. These are too few for a pass.", "A lower arrangement may exist. A fragment that is no step's reactant has seldom had such a start.", "Of 161 random states and tops on covered faces, a search twice as long from another seed found one lower by over 0.1 eV for 29 (18%), by 1.12 eV at most, and only a higher one for 25. It found one for 1 of the 2 that had none.", "In 14 random cases with no spin in the narrower cells, VASP's r²SCAN+rVV10 gave the saddles' heights over their two ends within 0.008 eV of this program's on average (1.0% of their mean size), and 0.04 eV at worst."], "outcome": "On the lowest proposed path DFT found no saddle, and its products relaxed straight back to the reactants. The path may rise further, so the barrier is a lower bound for it. The top is no stationary point: DFT relaxed it with its reacting coordinates held where PET-MAD's path was highest, and with springs on any other bond within the adsorbate that was about to part.", "top_above_the_reactants_eV": {"covered": {"rev-vdW-DF2": 2.59, "r²SCAN+rVV10": 2.9, "optB88-vdW": 2.58, "RPBE": 2.21, "range": "0.69 eV, 27% of their mean size (0.32 eV without RPBE)"}}, "top_above_the_free_molecule_eV": {"covered": {"rev-vdW-DF2": 2.14, "r²SCAN+rVV10": 2.36, "optB88-vdW": 1.95, "RPBE": 2.74, "range": "0.79 eV, 34% of their mean size (0.41 eV without RPBE)", "signs": "agree"}}, "top_above_the_products_eV": {"covered": {"r²SCAN+rVV10": 3.6, "optB88-vdW": 3.26, "RPBE": 2.61}}, "reaction_energy_eV": {"covered": {"r²SCAN+rVV10": -0.7, "optB88-vdW": -0.67, "signs": "agree"}, "clean": {"rev-vdW-DF2": -1.3, "r²SCAN+rVV10": -1.5, "optB88-vdW": -1.01, "RPBE": -0.95}}, "rates": {"about": "By transition-state theory, at kT/h over the highest in free energy of the top and the two sides, with no tunnelling, diffusion or count of equivalent paths. Where two fragments meet, a constant is per site, and is to be multiplied by both coverages. The adsorbate's atoms vibrate harmonically on a rigid slab, with imaginary modes and those under 50 cm⁻¹ raised to that, which understates the entropy of what is loosely bound. They leave out the layer's own vibrations and the entropy of its arrangements.", "°C": [200, 300, 400], "forward": {"rev-vdW-DF2_zero_point_change_to_the_top_eV": -0.08, "rev-vdW-DF2_prefactor_over_the_top_at_300_°C_per_s": "9.4e+13", "log10_rate_constant_per_s": {"rev-vdW-DF2": [-12.9, -8.1, -4.7], "r²SCAN+rVV10": [-16.2, -10.8, -7.0], "optB88-vdW": [-12.8, -8.0, -4.7], "RPBE": [-8.9, -4.8, -1.9], "range": [7.3, 6.0, 5.1], "range_without_RPBE": [3.4, 2.8, 2.3]}}, "backward": {"rev-vdW-DF2_zero_point_change_to_the_top_eV": -0.1, "rev-vdW-DF2_prefactor_over_the_top_at_300_°C_per_s": "3.3e+14", "log10_rate_constant_per_s": {"rev-vdW-DF2": [-19.3, -13.3, -9.1], "r²SCAN+rVV10": [-22.8, -16.2, -11.5], "optB88-vdW": [-19.2, -13.2, -9.0], "RPBE": [-12.3, -7.5, -4.1], "range": [10.5, 8.7, 7.4], "range_without_RPBE": [3.6, 3.0, 2.5]}}, "from_the_gas": {"about": "Of an ideal gas that is trapped at every collision, and then either leaves or takes this step, on 15 sites a nm². It assumes a free way to where the path begins, which may be a ready hole in the layer, so the real chance may be orders of magnitude lower.", "collisions_per_site_and_s_at_10_Pa": [8400.0, 7600.0, 7000.0], "log10_chance_per_collision_if_the_way_in_is_free": {"rev-vdW-DF2": [-25.8, -21.7, -18.7], "r²SCAN+rVV10": [-28.2, -23.7, -20.4], "optB88-vdW": [-23.8, -20.0, -17.3], "RPBE": [-32.3, -27.0, -23.3], "range": [8.5, 7.0, 6.0], "range_without_RPBE": [4.4, 3.7, 3.1]}}}, "in_rev-vdW-DF2": {"apart": {"Si3H8*": "no bond to the slab", "SiH3SiH2*": "Si to 1 Si", "SiH3*": "Si to 1 Si"}, "along_the_path": {"before": {"eV_against_the_top_on_the_structures_mesh": -2.59, "parting_Si5–Si8_Å": 2.35, "bonded": "no bond to the slab"}, "top": {"eV_against_the_top_on_the_structures_mesh": 0.0, "parting_Si5–Si8_Å": 4.21, "bonded": "it lies clear of the slab"}}, "at_the_top": {"bonds_to_the_slab_Å": "none, and the nearest contact is 3.52 Å", "own_bonds_Å": {"Si1–H2": 1.49, "Si1–H3": 1.5, "Si1–H4": 1.49, "Si1–Si5": 2.34, "Si5–H6": 1.49, "Si5–H7": 1.49, "Si8–H9": 1.48, "Si8–H10": 1.48, "Si8–H11": 1.49}, "bader_charge_e": 0.53, "bader_charges_e": {"Si1": 2.26, "Si5": 1.15, "Si8": 2.09}, "work_function_eV": {"the_layer_alone": 6.43, "with_it": 5.24}, "moment_of_the_cell_μB": 0.49, "wavenumbers_cm-1": "105i 28 39 54 64 73 86 96 157 163 217 271 278 398 401 421 503 590 606 812 904 907 914 919 920 2138 2155 2165 2168 2201 2208 2221 2246", "to_the_nearest_spectators_Å": ["H7–F(l) 2.58", "H9–F(l) 2.68", "H10–F(l) 2.70"]}}, "notes": ["Si3H8* is bound differently on the clean face (Si to 1 Si and 2 Ta; H to 1 Ta (×2)), so the two faces' values are of unlike states.", "On the clean face, the Si–Si distance is already 3.20 Å in the minimum before the saddle, which is past what counts as a bond. ", "The top's structure and vibrations were found without spin. Its single point has spin, which lowers it by 0.03 eV in rev-vdW-DF2.", "The two faces' tops are bound in unlike ways, so their difference includes a change of path.", "Where a top lies below the reactants or the products, the barrier is only the rise to the higher of those.", "In RPBE the reactant lies above the free molecule at this structure, so barriers and rates from that state mean little there."], "doubts": ["Some of these results are doubtful; see the notes after them."], "notes_on_the_results": {"doubts": ["Si3H8*, with the layer, moves an atom of the slab by about 2.37 Å, so it doesn't simply lie on the face as that was cut.", "In rev-vdW-DF2 1 of 7 starts of Si3H8* didn't stay as they were. The lowest of those moved an atom of the surface by 2.5 Å, 0.25 eV above the given state.", "On PET-MAD 44 of 112 starts of Si3H8* broke up, so it may split where it reaches the slab, as most of those starts put it in a ready hole in the layer. Its state is only the lowest that stayed whole.", "In rev-vdW-DF2 3 of 4 starts of Si3H8* on the clean face didn't stay as they were. The lowest of those became SiH3SiH2* + SiH2* + H*, 0.81 eV below the given state, which may be short-lived.", "On PET-MAD 12 of 48 starts of Si3H8* on the clean face broke up, so it may split as it lands. Its state is only the lowest that stayed whole.", "SiH3SiH2*, with the layer, moves an atom of the slab by about 2.37 Å, so it doesn't simply lie on the face as that was cut.", "In rev-vdW-DF2 3 of 6 starts of SiH3SiH2* didn't stay as they were. The lowest of those became SiH2SiH* + 2 H*, 0.27 eV above the given state, which may be short-lived.", "SiH3*, with the layer, moves an atom of the slab by about 1.81 Å, so it doesn't simply lie on the face as that was cut.", "The top, with the layer, moves an atom of the slab by about 2.33 Å, so it doesn't simply lie on the face as that was cut.", "The top is taken against the reactant's rearranged layer too."]}, "run_times": ["a search for a fragment's layers with the learned potential PET-MAD (123 atoms): 4,101 s on 16 vCPUs (AMD EPYC).", "anneals by molecular dynamics, and relaxations with a learned potential, and not DFT (111 atoms): 147 s on one shared H100.", "relaxations with a learned potential, and not DFT (111 atoms): 2 s on one shared H100.", "rev-vdW-DF2 relaxation of a slab in our DFT code, 5 runs (111 atoms): 88 to 185 s each on 16 vCPUs (AMD EPYC).", "rev-vdW-DF2 single point on a slab in our DFT code, with a search for lower electronic states, 6 runs (111 to 122 atoms): 43 to 2,633 s each on 16 vCPUs (AMD EPYC, Intel Xeon).", "a search for a fragment's poses with the learned potential PET-MAD (98 atoms): 548 s on 16 vCPUs (AMD EPYC).", "a search for a step's saddles with the learned potential PET-MAD, 3 runs (98 to 122 atoms): 1,046 to 3,862 s each on 16 vCPUs (AMD EPYC, Intel Xeon).", "a search for a fragment's poses among spectators with the learned potential PET-MAD (122 atoms): 2,505 s on 16 vCPUs (AMD EPYC).", "rev-vdW-DF2 search for a saddle and its ends in our DFT code, with the learned potential PET-MAD choosing the steps, 2 runs (122 atoms): 1,254 to 1,952 s each on 16 vCPUs (AMD EPYC).", "r²SCAN+rVV10 single point on a slab in our DFT code, with a search for lower electronic states, 2 runs (111 atoms): 385 to 655 s each on 16 vCPUs (Intel Xeon).", "optB88-vdW single point on a slab in our DFT code, with a search for lower electronic states, 2 runs (111 atoms): 72 to 80 s each on 16 vCPUs (AMD EPYC).", "RPBE single point on a slab in our DFT code, with a search for lower electronic states, 2 runs (111 atoms): 60 to 111 s each on 16 vCPUs (AMD EPYC, Intel Xeon).", "rev-vdW-DF2 relaxation of a held top in our DFT code, with the learned potential PET-MAD choosing the steps (122 atoms): 192 s on 16 vCPUs (Intel Xeon).", "r²SCAN+rVV10 single point on a slab in our DFT code, with a search for lower electronic states (122 atoms): 560 s on 32 vCPUs (AMD EPYC).", "optB88-vdW single point on a slab in our DFT code, with a search for lower electronic states (122 atoms): 303 s on 32 vCPUs (AMD EPYC).", "RPBE single point on a slab in our DFT code, with a search for lower electronic states (122 atoms): 310 s on 32 vCPUs (Intel Xeon).", "rev-vdW-DF2 force constants of an adsorbate by finite differences in our DFT code, 2 runs (122 atoms): 1,012 to 1,102 s each on 16 vCPUs (Intel Xeon)."]}